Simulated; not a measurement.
{"formula": "KPrP4O12", "space_group": "P2_1", "property": "effective masses", "method": {"name": "r²SCAN without spin–orbit coupling or phonons, as the bare bands' conductivity masses, averaged over each edge's carriers at 300 K", "program": "Our DFT code and BoltzTraP2 26.3.1"}, "notes": ["A carrier's mass is the harmonic mean over directions.", "The distance to the next band is the least at one k-point, among the states within 0.1 eV of the edge.", "Real 4f levels, which are left out, can lie within the gap, and then take the place of a band edge.", "Coordinates of k are in the reciprocal axes of the conventional cell.", "The remaining notes are on the crystal's structure and ground state.", "Pr is calculated as trivalent, with its 4f electrons held in the core, so their moment and levels are left out. Its PAW file is pslibrary's, regenerated with an added f projector that was set by agreement with VASP.", "Pr's filled 4f level can really lie above the anions' bands, and narrow the gap greatly.", "The gap in r²SCAN is usually too narrow, unless a real 4f level lies inside it."], "caution": "Some of these results are doubtful; see the notes after them.", "values": {"electron_mass_mₑ": 0.61, "electron_masses_by_direction_mₑ": {"at 13° from the normal to the bc plane": 0.58, "along b": 0.62, "at 13° from c": 0.64}, "electron_density_of_states_mass_mₑ": 0.59, "effective_density_of_conduction_states_at_300_K_per_cm3": 1.1e+19, "conduction_bottom_at": "Γ", "distance_to_the_next_conduction_band_eV": 0.33, "hole_mass_mₑ": 6.2, "hole_masses_by_direction_mₑ": {"along b": 3.4, "at 4° from [10−1]": 6.7, "at 10° from [101]": 26}, "hole_density_of_states_mass_mₑ": 9.1, "effective_density_of_valence_states_at_300_K_per_cm3": 6.9e+20, "valence_top_at": "near k = (0.39, 0, 0.39)", "distance_to_the_next_valence_band_eV": 0.0}, "structure": {"cell": {"a": 7.317, "b": 8.514, "c": 8.06, "beta": 92.02}, "sites": [["K", "2a", 0.2301, -0.0111, 0.2797], ["Pr", "2a", 0.2654, 0.3043, 0.7573], ["P", "2a", 0.0664, 0.9275, 0.9001], ["P", "2a", 0.1223, 0.5577, 0.3965], ["P", "2a", 0.3972, 0.7268, 0.8946], ["P", "2a", 0.4983, 0.9521, 0.6196], ["O", "2a", 0.039, 0.7113, 0.3495], ["O", "2a", 0.0442, 0.423, 0.2742], ["O", "2a", 0.0621, 0.3956, 0.9646], ["O", "2a", 0.1097, 0.5, 0.5697], ["O", "2a", 0.1848, 0.0681, 0.9253], ["O", "2a", 0.1869, 0.7737, 0.8698], ["O", "2a", 0.3304, 0.0512, 0.612], ["O", "2a", 0.3312, 0.5653, 0.3456], ["O", "2a", 0.417, 0.5674, 0.822], ["O", "2a", 0.4592, 0.7567, 0.0699], ["O", "2a", 0.4707, 0.3505, 0.5273], ["O", "2a", 0.4916, 0.3501, 0.2145]], "relaxed_in": "r²SCAN", "starting_structure": "a measured one from the Crystallography Open Database"}, "ground_state": {"method": "r²SCAN", "program": "our DFT code", "energy_above_hull_meV_per_atom": 0, "magnetic_order_without_4f_moments": "none"}, "notes_on_the_results": {"on_the_method": {"known_error": "We have no test on bands as narrow as its holes', whose masses depend strongly on the functional, and whose real carriers often hop as small polarons."}}, "run_times": {"this_property": ["Our DFT code, r²SCAN single point with band energies, 5 runs (36 atoms, 24 k-points): from 28 s (bands at 40 k-points) to 97 s (bands at 320 k-points) on 16 vCPUs (AMD EPYC), summing to 6.1 min.", "Our DFT code, r²SCAN single point with band energies (36 atoms, 24 k-points, bands at 1 k-point): 30 s on 4 vCPUs (AMD EPYC).", "BoltzTraP2, band interpolation and Boltzmann transport (36 atoms, 9 bands, 474 irreducible k-points): 5 s on 4 vCPUs (Intel Xeon).", "Together these used 1.7 vCPU-hours."]}}